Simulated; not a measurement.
{"formula": "YPO", "space_group": "Pnma", "property": "relaxed structure and formation energy", "method": {"name": "r²SCAN", "program": "dft", "known_error": "On oxides and halides in our tests, it missed measured formation enthalpies by 0.07 eV per atom and volumes by 1% on average. Its competing phases and elements may have used any of our builds. Put on one zero, their energies agreed within 0.13 meV per atom in nine of ten, but about one magnetic run in fifty ended in another state."}, "notes": ["A learned potential took the relaxation's first steps, and DFT finished it. No distortion of lower symmetry was looked for, except any that an order of spins or orbitals brings, so the crystal may be unstable against one.", "The hull is built from a list of measured and predicted phases of these elements, in the same method. Most of those were relaxed by a learned potential and then loosely by DFT, which in a few left the potential's cell as it was.", "In our tests the cohesive energies of 22 transition metals missed by 0.4 eV per atom on average, and a compound carries its elements' errors in proportion.", "The formation energy is relative to hcp Y (ferromagnetic in r²SCAN, unlike the real metal; the moments lower that metal by about 40 meV per Y atom), black P (measured enthalpies usually start from red P or else from white P, which lies higher) and O₂ molecules.", "Our list of phases has no other structure of this formula, so none was compared."], "caution": "Some of these results are doubtful; see the notes after them.", "values": {"formation_energy_eV_per_atom": -2.497, "energy_above_hull_meV_per_atom": 90, "cohesive_energy_eV_per_atom": 5.95, "band_gap_eV": 0.0, "states_at_fermi_level_per_eV_per_atom": 0.002, "unenhanced_sommerfeld_coefficient_mJ_per_K2_per_mol_of_atoms": 0.004, "density_g_per_cm3": 5.18, "volume_Å3_per_atom": 14.52, "magnetic_order": "none", "dimensions_of_bonding": 3, "is_polar": false, "nearest_neighbours_Å": {"P–P": 2.27, "Y–O": 2.28}, "neighbours": {"Y": "5 O (1 at 2.28, 2 at 2.43 and 2 at 2.45 Å) and 4 P (1 at 2.94 and 3 at 2.97 Å)", "P": "4 P (2 at 2.27 and 2 at 2.51 Å) and 4 Y (1 at 2.94 and 3 at 2.97 Å)", "O": "5 Y (1 at 2.28, 2 at 2.43 and 2 at 2.45 Å)"}, "shortest_distances_of_other_pairs_Å": {"Y–Y": 3.37}, "lowest_mixture_of_other_formulas": [{"formula": "YP", "space_group": "Fm-3m", "share_of_atoms": 0.5, "formation_energy_eV_per_atom": -1.872, "structure_is_from": "the Materials Project"}, {"formula": "YPO4", "space_group": "I4_1/amd", "share_of_atoms": 0.5, "formation_energy_eV_per_atom": -3.301, "structure_is_from": "the Materials Project"}], "energy_above_that_mixture_meV_per_atom": 90}, "structure": {"cell": {"a": 15.286, "b": 3.365, "c": 3.387}, "sites": [["Y", "4c", 0.159, 0.25, 0.2326], ["P", "4c", 0.0005, 0.25, 0.725], ["O", "4c", 0.3082, 0.25, 0.2351]], "relaxed_in": "r²SCAN", "before_relaxation": {"source": "a calculated one from the Alexandria database", "space_group": "Pnma", "cell": {"a": 15.386, "b": 3.383, "c": 3.4}, "sites": [["Y", "4c", 0.1587, 0.25, 0.2338], ["P", "4c", 0.0005, 0.25, 0.7269], ["O", "4c", 0.3087, 0.25, 0.2363]]}}, "notes_on_the_results": {"notes": ["The states at the Fermi level are averaged over about 0.1 eV. The mesh of k-points doesn't resolve so few, so they and the Sommerfeld coefficient are only rough.", "Through its 4 P and 5 O, Y shares faces with 4 Y, edges with 8 Y, and corners with 4 Y.", "No moments survive from a start with parallel spins.", "It has no gap, as the valence and conduction bands overlap, by at least 0.03 eV.", "Its bands, in r²SCAN, touch or overlap only slightly, and that functional can close a real gap."]}, "run_times": {"relaxation_and_ground_state": ["The learned potential PET-MAD, first guess at the structure, which DFT may not use (12 atoms): 11 s on 4 vCPUs (AMD EPYC).", "r²SCAN single point, 4 runs (12 atoms): from 12 s (64 k-points, light settings) to 23 s (240 k-points) on 4 vCPUs (Intel Xeon), summing to 62 s.", "r²SCAN relaxation, 2 runs (12 atoms, 98 k-points): 22 s (7 steps) and 31 s (5 steps) on 4 vCPUs (Intel Xeon).", "r²SCAN relaxation (12 atoms, 216 k-points, 5 steps): 23 s on 16 vCPUs (Intel Xeon).", "r²SCAN single point with band energies, 2 runs (12 atoms, 128 k-points): 10 s (bands at 171 k-points) and 25 s (bands at 748 k-points) on 16 vCPUs (Intel Xeon).", "r²SCAN single point with band energies, 5 runs (12 atoms, 128 k-points): from 17 s (bands at 56 k-points) to 21 s (bands at 67 k-points) on 4 vCPUs (Intel Xeon), summing to 93 s.", "Together these used 30 vCPU-minutes."]}}